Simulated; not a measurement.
{"formula": "Cs3Na(CO3)2", "space_group": "P-3m1", "property": "spin–orbit splittings at the band edges", "method": {"name": "r²SCAN with spin–orbit coupling", "program": "dft", "known_error": "In our tests on 11 semiconductors with no atom heavier than tellurium, r²SCAN's split-off energies were typically 5% under the measured ones (in Carrier and Wei, arXiv:cond-mat/0403409), while its gaps are usually too narrow, and its spin splittings have had only one test against measurement (Sakano et al., arXiv:1205.3005)."}, "notes": ["The bands, and so the gap, were made self-consistent with spin–orbit coupling, with no atom moved.", "The crystal has an inversion, which with time reversal keeps every level twofold, so no band's spins are split.", "The remaining notes are on the crystal's structure and ground state.", "The gap in r²SCAN is typically 20 to 30% too narrow, by our tests."], "values": {"r²SCAN_gap_without_the_coupling_eV": 4.03, "r²SCAN_gap_with_the_coupling_eV": 4.03, "valence_top_at": "Γ", "conduction_bottom_at": "Γ", "valence_spin_splitting_meV": 0, "valence_spin_splitting_coefficient_α_eV_Å": 0, "conduction_spin_splitting_meV": 0, "conduction_spin_splitting_coefficient_α_eV_Å": 0}, "structure": {"cell": {"a": 6.001, "c": 7.125}, "sites": [["Cs", "1a", 0, 0, 0], ["Cs", "2d", "1/3", "2/3", 0.2674], ["Na", "1b", 0, 0, 0.5], ["C", "2d", "1/3", "2/3", 0.7059], ["O", "6i", 0.2087, 0.7913, 0.705]], "relaxed_in": "r²SCAN", "starting_structure": "a calculated one from the Alexandria database"}, "ground_state": {"method": "r²SCAN", "program": "dft", "energy_above_hull_meV_per_atom": 40, "magnetic_order": "none"}, "notes_on_the_results": {"notes": ["Without the coupling, neither edge is a threefold level that lies clear of the other bands, so no split-off energy is given."]}, "run_times": {"this_property": ["r²SCAN+SOC single point with band energies (12 atoms, 4×4×4 k-mesh, with a search for the band edges over many further k-points): 5 s on 16 vCPUs (Intel Xeon)."]}}